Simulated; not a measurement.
{"formula": "SrSc2Si3O10", "space_group": "P2_1/m", "property": "spin–orbit splittings at the band edges", "method": {"name": "r²SCAN with spin–orbit coupling", "program": "dft", "known_error": "In our tests on 11 semiconductors with no atom heavier than tellurium, r²SCAN's split-off energies were typically 5% under the measured ones (in Carrier and Wei, arXiv:cond-mat/0403409), while its gaps are usually too narrow, and its spin splittings have had only one test against measurement (Sakano et al., arXiv:1205.3005)."}, "notes": ["The bands, and so the gap, were made self-consistent with spin–orbit coupling, with no atom moved.", "The crystal has an inversion, which with time reversal keeps every level twofold, so no band's spins are split.", "Coordinates of k are in the reciprocal axes of the conventional cell.", "The remaining notes are on the crystal's structure and ground state.", "The gap in r²SCAN is typically 20 to 30% too narrow, by our tests."], "values": {"r²SCAN_gap_without_the_coupling_eV": 5.42, "r²SCAN_gap_with_the_coupling_eV": 5.42, "valence_top_at": "zone-boundary point k = (0, 0, 0.5)", "conduction_bottom_at": "near k = (0.33, 0, 0.17)", "valence_spin_splitting_meV": 0, "valence_spin_splitting_coefficient_α_eV_Å": 0, "conduction_spin_splitting_meV": 0, "conduction_spin_splitting_coefficient_α_eV_Å": 0}, "structure": {"cell": {"a": 5.24, "b": 11.729, "c": 6.527, "beta": 106.1}, "sites": [["Sr", "2e", 0.2415, 0.25, 0.0029], ["Sc", "4f", 0.1545, 0.6018, 0.6758], ["Si", "2e", 0.4213, 0.25, 0.5288], ["Si", "4f", 0.3034, 0.5524, 0.2006], ["O", "2e", 0.1241, 0.25, 0.3687], ["O", "2e", 0.6509, 0.25, 0.407], ["O", "4f", 0.1167, 0.5389, 0.3632], ["O", "4f", 0.1322, 0.614, 0.9846], ["O", "4f", 0.4481, 0.141, 0.6884], ["O", "4f", 0.4517, 0.0655, 0.1818]], "relaxed_in": "r²SCAN", "starting_structure": "a guess, made by putting other elements into another crystal's structure, and relaxing or resizing it with learned potentials"}, "ground_state": {"method": "r²SCAN", "program": "dft", "energy_above_hull_meV_per_atom": 0, "magnetic_order": "none"}, "notes_on_the_results": {"notes": ["Without the coupling, neither edge is a threefold level that lies clear of the other bands, so no split-off energy is given."]}, "run_times": {"this_property": ["r²SCAN+SOC single point with band energies (32 atoms, 24 k-points, with a search for the band edges over many further k-points): 30 s on 16 vCPUs (AMD EPYC)."]}}